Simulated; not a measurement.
{"formula": "NiHfCl6", "space_group": "P-31c", "property": "relaxed structure and formation energy", "method": {"name": "r²SCAN+U+rVV10 (U = 2.4 eV on Ni)", "program": "dft", "known_error": "On oxides and halides with a U in our tests, it missed measured formation enthalpies by 0.03 eV per atom and volumes by 2% on average. Its competing phases and elements may have used any of our builds. Put on one zero, their energies agreed within 0.13 meV per atom in nine of ten, but about one magnetic run in fifty ended in another state."}, "notes": ["A learned potential took the relaxation's first steps, and DFT finished it. No distortion of lower symmetry was looked for, except any that an order of spins or orbitals brings, so the crystal may be unstable against one.", "The values with spin–orbit coupling rest on a further run, with no atom moved and the spins started along c. All the others leave it out.", "The hull is built from a list of measured and predicted phases of these elements, in the same method. Most of those were relaxed by a learned potential and then loosely by DFT, which in a few left the potential's cell as it was.", "The energies of the metals with a U, and of O₂, F₂ and Cl₂, each have a shift that is fitted to measured formation enthalpies.", "Through its 6 Cl, Ni shares edges with 3 Hf. Through its 6 Cl, Hf shares edges with 3 Ni.", "The formation energy is relative to Ni's fitted energy, hcp Hf and Cl₂'s fitted energy.", "Our list of phases has no other structure of this formula, so none was compared.", "In our tests on five chlorides and bromides, the gap in r²SCAN with a U was up to 1.5 eV too narrow.", "r²SCAN+U+rVV10 can choose the wrong magnetic order, or give one to a crystal that really has none."], "values": {"formation_energy_eV_per_atom": -1.692, "energy_above_hull_meV_per_atom": 0, "band_gap_eV": 3.51, "gap_is_direct": true, "least_direct_gap_eV": 3.51, "density_g_per_cm3": 3.89, "volume_Å3_per_atom": 24.01, "magnetic_order": "antiferromagnetic", "kind_of_order_is_decided_in_this_method": true, "net_moment_μB_per_formula_unit": 0.0, "formation_energy_with_spin_orbit_eV_per_atom": -1.69, "band_gap_with_spin_orbit_eV": 3.5, "dimensions_of_bonding": 2, "is_polar": false, "nearest_neighbours_Å": {"Ni–Cl": 2.42, "Hf–Cl": 2.45}, "neighbours": {"Ni": "6 Cl at 2.42 Å [NiCl₆ octahedron]", "Hf": "6 Cl at 2.45 Å [HfCl₆ octahedron, angles 85 to 93°]", "Cl": "1 Ni at 2.42 Å and 1 Hf at 2.45 Å (Ni–Cl–Hf 94°)"}, "shortest_distances_of_other_pairs_Å": {"Ni–Hf": 3.55}, "lowest_mixture_of_other_formulas": [{"formula": "HfCl4", "space_group": "P2/c", "share_of_atoms": 0.625, "formation_energy_eV_per_atom": -2.079, "structure_is_from": "the Materials Project"}, {"formula": "NiCl2", "space_group": "R-3m", "share_of_atoms": 0.375, "formation_energy_eV_per_atom": -1.039, "structure_is_from": "the Materials Project"}], "energy_above_that_mixture_meV_per_atom": -3}, "structure": {"cell": {"a": 6.155, "c": 11.708}, "sites": [["Ni", "2a", 0, 0, 0.25], ["Hf", "2c", "1/3", "2/3", 0.25], ["Cl", "12i", 0.0165, 0.3287, 0.131]], "relaxed_in": "r²SCAN+U+rVV10 (U = 2.4 eV on Ni)", "before_relaxation": {"source": "a calculated one, made by putting other elements into a structure from the Materials Project or the Crystallography Open Database and relaxing it with the learned potential PET-OMat", "space_group": "P-31c", "cell": {"a": 6.263, "c": 13.236}, "sites": [["Ni", "2a", 0, 0, 0.25], ["Hf", "2c", "1/3", "2/3", 0.25], ["Cl", "12i", 0.0268, 0.3285, 0.1443]]}}, "notes_on_the_results": {"notes": ["The lowest orders that were compared lie within 1 meV per magnetic atom of each other, so in this method the crystal would order only below about 10 K, if at all, unless other pairs of spins couple more strongly.", "The strongest bonds, judged by their lengths, form layers, and the shortest contact between those is Cl–Cl at 3.65 Å.", "Occupations of the d shells' natural orbitals, out of 1 for each spin, with U = 2.4 eV on Ni: Ni, majority 1.00 × 5 and minority 1.00 × 3, 0.17 × 2.", "The band gap is direct, at a point near k = (0.33, 0.33, 0.08). The valence bands are as high at H, to within 0.01 eV. Here k is in the reciprocal axes of the conventional cell."]}, "run_times": {"relaxation_and_ground_state": ["The learned potential PET-OMat, first guess at the structure, which DFT may not use (16 atoms): 9 s on 4 vCPUs (Intel Xeon).", "r²SCAN+U+rVV10 single point, 4 runs (16 atoms, 32 k-points): from 10 s (light settings) to 33 s (spin-polarised) on 4 vCPUs (Intel Xeon), summing to 83 s.", "r²SCAN+U+rVV10 single point, 11 runs (spin-polarised, light settings): from 7 s (16 atoms, 75 k-points) to 44 s (32 atoms, 54 k-points) on 16 vCPUs, summing to 4.2 min.", "r²SCAN+U+rVV10 relaxation, 4 runs (16 atoms, spin-polarised): from 14 s (32 k-points, 2 steps) to 25 s (144 k-points, 2 steps) on 16 vCPUs (Intel Xeon), summing to 81 s.", "r²SCAN+U+rVV10 single point with band energies, 4 runs (16 atoms, spin-polarised): from 9 s (32 k-points, bands at 11 k-points) to 63 s (144 k-points, bands at 67 k-points) on 16 vCPUs, summing to 2.5 min.", "r²SCAN+U+rVV10+SOC single point with band energies (16 atoms, 32 k-points, bands at 11 k-points): 32 s on 16 vCPUs (Intel Xeon).", "Together these used 2.4 vCPU-hours."]}}